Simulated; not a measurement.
{"formula": "NaCaRuCl6", "space_group": "P-31c", "property": "electric field gradients and quadrupole couplings", "method": {"name": "r²SCAN+rVV10", "program": "dft", "known_error": "In our tests on 74 crystals, none a known magnet or with a U, 83 quadrupole couplings lay typically 10% from the measured ones, but small ones can be far off, and in four salts with nearly degenerate d orbitals Fe's Mössbauer splittings were mostly 1.6 to 3 times too large."}, "notes": ["The gradients are for atoms at rest. Vzz is the tensor's principal value of largest size. A coupling is the size of eQVzz/h, for the isotope's tabulated quadrupole moment Q (Stone, IAEA, INDC(NDS)-0833, 2021).", "The gradients are those of the magnetic state, whose order, uneven filling of the orbitals or slight distortion can give a site a gradient or an asymmetry that the structure's symmetry forbids. Where it makes a site's atoms differ, the largest is given. An NQR line leaves out the hyperfine field of that order, which would split it.", "The remaining notes are on the crystal's structure and ground state.", "Without a U, the gap in r²SCAN+rVV10 of a compound with moments on an open d shell can be several times too narrow.", "r²SCAN+rVV10 can choose the wrong magnetic order, or give one to a crystal that really has none."], "caution": "The crystal's structure or ground state is in some doubt; see the notes after the results.", "structure": {"cell": {"a": 6.584, "c": 11.617}, "sites": [["Na", "2b", 0, 0, 0], ["Ca", "2c", "1/3", "2/3", 0.25], ["Ru", "2d", "2/3", "1/3", 0.25], ["Cl", "12i", 0.039, 0.3727, 0.631]], "relaxed_in": "r²SCAN+rVV10", "starting_structure": "a calculated one from the Alexandria database"}, "values": {"sites": {"Na": {"Vzz_1e21_V_per_m2": -0.054, "asymmetry": 0.02, "isotope": "23Na", "quadrupole_coupling_size_MHz": 0.137, "highest_NQR_line_MHz": 0.068}, "Ca": {"Vzz_1e21_V_per_m2": 1.38, "asymmetry": 0.0, "isotope": "43Ca", "quadrupole_coupling_size_MHz": 1.37, "highest_NQR_line_MHz": 0.293}, "Ru": {"Vzz_1e21_V_per_m2": 17.9, "asymmetry": 0.02, "isotope": "101Ru", "quadrupole_coupling_size_MHz": 199, "highest_NQR_line_MHz": 59.8}, "Cl": {"Vzz_1e21_V_per_m2": 14.8, "asymmetry": 0.38, "Vzz_axis": "towards a neighbouring Ru", "isotope": "35Cl", "quadrupole_coupling_size_MHz": 29.3, "highest_NQR_line_MHz": 15.0}}}, "ground_state": {"method": "r²SCAN+rVV10", "program": "dft", "energy_above_hull_meV_per_atom": 35, "magnetic_order": "antiferromagnetic", "kind_of_order_is_decided_in_this_method": false}, "notes_on_the_results": {"notes": ["By Löwdin's projections, Cl's p orbital along the axis of Vzz holds 1.66 electrons, and the two across it 1.90 each on average. These counts move charge from anions to cations, so they compare only between sites with like neighbours, and to about 0.03 electron. In our tests such counts followed large changes of a gradient, but not always those of about 10%.", "The remaining notes are on the crystal's structure and ground state.", "The magnetic order is undecided, since the lowest states are too close to rank with confidence.", "The gap depends on the order: in r²SCAN+rVV10 and on the same k-points, another state, with a net moment of 1.0 μB per formula unit, has a gap that is 0.17 eV narrower.", "The ground state leaves out spin–orbit coupling, which is strong on Ru, and can change or remove the moments, and with them the order and any gap."]}, "run_times": {"this_property": ["r²SCAN+rVV10 single point with electric field gradients (36 atoms, 72 k-points, spin-polarised): 2.0 min on 16 vCPUs (Intel Xeon).", "r²SCAN+rVV10 single point (36 atoms, 72 k-points, spin-polarised): 2.4 min on 16 vCPUs (Intel Xeon).", "Together these used 71 vCPU-minutes."]}}